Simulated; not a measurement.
{"formula": "KAsO3", "space_group": "Pbcn", "property": "orbital make-up of the electronic states", "method": {"name": "r²SCAN, with Löwdin's projections of the states", "program": "our DFT code", "known_error": "In our tests on 61 crystals, our DFT code and VASP agreed within 0.05 eV on a centre and 1 point on a share nine times in ten, but another choice of orbitals often changes a share by 10 to 60% of itself, and typically moves a centre by 0.1 eV, or by 0.3 for an early metal's d and 0.7 for a metal's p."}, "notes": ["Our DFT code projects the states on free atoms' orbitals, made orthogonal by Löwdin's method, and our own script averages over energy, so counts and shares are approximate.", "A shell's centre is the mean energy of the middle 80% of its filled states, over all its element's atoms, and its marks are the means around their 10% and 90% points. Its count includes its share of the bonds, so a formally empty shell has one too.", "What a shell has below the lowest energy that is counted, as in the 2s bands of N, O and F, is left out, so its count can be short.", "Energies are from the valence-band top, and states are counted down to −12 eV, or −17 for K 3p and As 4s. A shell may have gaps between its marks, so its centre is a mean and needn't be a level. Weight in a distant band can pull a mark far out, and the centre too.", "The shares of the highest filled and the lowest empty state are means over any states that are degenerate with them. Those within 0.3 eV can differ, since a flatter band nearby can outweigh that state.", "The remaining notes are on the crystal's structure and ground state.", "The gap in r²SCAN is typically 20 to 30% too narrow, by our tests."], "caution": "Some of these results are doubtful; see the notes after them.", "values": {"filled_shells": {"K 3p": {"electrons_per_atom": 6.0, "centre_eV": -10.64, "lower_mark_eV": -10.9, "upper_mark_eV": -10.4}, "As 4s": {"electrons_per_atom": 0.5, "centre_eV": -8.04, "lower_mark_eV": -10.0, "upper_mark_eV": -4.9}, "As 4p": {"electrons_per_atom": 1.3, "centre_eV": -4.23, "lower_mark_eV": -7.9, "upper_mark_eV": -1.5}, "O 2p": {"electrons_per_atom": 5.0, "centre_eV": -1.91, "lower_mark_eV": -5.8, "upper_mark_eV": -0.3}}, "shares_within_0.3_eV_of_the_valence_band_top_percent": {"O 2p": 97, "As 4p": 1, "the rest": 2}, "shares_within_0.3_eV_of_the_conduction_band_bottom_percent": {"O 2p": 27, "As 4s": 23, "As 4p": 2, "the rest": 49}, "shares_of_the_highest_filled_state_percent": {"O 2p": 98, "the rest": 1}, "shares_of_the_lowest_empty_state_percent": {"O 2p": 23, "As 4s": 21, "As 4p": 1, "the rest": 55}}, "structure": {"cell": {"a": 11.373, "b": 11.504, "c": 4.904}, "sites": [["K", "4c", 0, 0.1098, 0.25], ["K", "4c", 0, 0.6896, 0.25], ["As", "8d", 0.2304, 0.4114, 0.2192], ["O", "8d", 0.1263, 0.1002, 0.7475], ["O", "8d", 0.1393, 0.3058, 0.2891], ["O", "8d", 0.1865, 0.4582, 0.8895]], "relaxed_in": "r²SCAN", "starting_structure": "a measured one from the Crystallography Open Database"}, "ground_state": {"method": "r²SCAN", "program": "our DFT code", "energy_above_hull_meV_per_atom": 0, "magnetic_order": "none"}, "notes_on_the_results": {"notes": ["The highest energy at which K 3p holds most of the states is −10.31 eV, and the next band begins 0.25 eV above that.", "The rest of the states lies in shells that aren't named, such as most elements' outer s, or in no orbital, as between the atoms. At the conduction-band bottom it is so large that the named shells are a poor description. Most metals' empty p shells aren't projected on, so their neighbours' counts and shares take in part of that weight."]}, "run_times": {"this_property": ["Our DFT code, r²SCAN single point with density of states (40 atoms, 45 k-points, 300-point k-mesh for the density of states): 1.7 min on 16 vCPUs (Intel Xeon)."]}}